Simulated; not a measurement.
{"formula": "Bi4GeTe7", "space_group": "P-3m1", "property": "the gap and the moments in a hybrid functional", "method": {"name": "a hybrid functional, starting from the crystal as relaxed in r²SCAN+rVV10", "program": "dft", "settings": {"hybrid": "r2SCAN0"}, "run_in": "r²SCAN0", "as_run": ["The DFT code calculated the crystal as relaxed in r²SCAN+rVV10, with no atom moved, in r²SCAN0, which has 25% exact exchange at every range, with the rest of exchange and correlation from r²SCAN."], "in_general": "Bands and any moments are made self-consistent in the hybrid from the ground state's magnetic order, with atoms held and without spin–orbit coupling. The less a crystal screens, the more exact exchange it needs. In our tests against 125 nonmagnetic solids' measured gaps, HSE06 was mostly nearer where PBE0 gave under 5 eV, which averaged 0.5 too wide. PBE0 was nearer above. Beyond 6.5 eV both fell short. The DFT code gives the levels and the moments, and our own scripts find the band edges among them.", "caveats": ["Spin–orbit coupling, which is left out, may narrow or close this gap. In our tests on 266 insulators with bismuth, pooled over methods from PBE and r²SCAN to hybrids and G₀W₀, it took 0.45 eV off the gap in the median, and up to 1.7.", "The real crystal has Ge and Bi partly mixed. This is an ordered model of it."]}, "notes": ["The DFT code calculated the crystal as relaxed in r²SCAN+rVV10, with no atom moved, in r²SCAN0, which has 25% exact exchange at every range, with the rest of exchange and correlation from r²SCAN."], "structure": {"cell": {"a": 4.359, "c": 24.436}, "sites": [["Bi", "2d", "1/3", "2/3", 0.1523], ["Bi", "2d", "1/3", "2/3", 0.4159], ["Ge", "1a", 0, 0, 0], ["Te", "1b", 0, 0, 0.5], ["Te", "2c", 0, 0, 0.2231], ["Te", "2d", "1/3", "2/3", 0.6549], ["Te", "2d", "1/3", "2/3", 0.9329]], "relaxed_in": "r²SCAN+rVV10", "starting_structure": "a calculated one from the Materials Project"}, "values": {"band_gap_by_r²SCAN0_in_eV": 1.61}, "notes_on_the_results": {"notes": ["Band gap (r²SCAN0): 1.61 eV, direct, at A. Spin–orbit coupling, which is left out, may narrow or close this gap. In our tests on 266 insulators with bismuth, pooled over methods from PBE and r²SCAN to hybrids and G₀W₀, it took 0.45 eV off the gap in the median, and up to 1.7. r²SCAN+rVV10's own gap is 0.79 eV, and direct."]}, "run_times": {"this_calculation": ["r²SCAN0 single point (12 atoms, 36 k-points): 62 s on 16 vCPUs (Intel Xeon).", "r²SCAN0 single point with band energies (12 atoms, 36 k-points, bands at 5 k-points): 40 s on 16 vCPUs (AMD EPYC).", "Together these used 27 vCPU-minutes."]}}